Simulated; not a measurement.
{"formula": "C20H22N4O6", "space_group": "P-1", "property": "band gap", "method": {"name": "HSE06, without phonons or spin–orbit coupling, but for the values that name the coupling", "program": "dft", "known_error": ""}, "notes": ["HSE06's band edges were sought on its k-mesh, at points where the ground state's bands lie at or near their edges, and where its own levels pointed to a narrower gap. So a place that symmetry doesn't fix is usually taken from those bands, and is only rough.", "Coordinates of k are in the reciprocal axes of the conventional cell."], "structure": {"cell": {"a": 4.647, "b": 8.587, "c": 12.506, "alpha": 74.78, "beta": 82.86, "gamma": 76.05}, "sites": [["C", "2i", 0.0429, 0.0377, 0.2922], ["C", "2i", 0.0367, 0.6335, 0.0307], ["C", "2i", 0.0557, 0.7898, 0.4361], ["C", "2i", 0.0747, 0.7813, 0.0637], ["C", "2i", 0.0848, 0.0481, 0.6117], ["C", "2i", 0.1853, 0.4733, 0.0818], ["C", "2i", 0.3077, 0.9608, 0.2424], ["C", "2i", 0.3202, 0.712, 0.3885], ["C", "2i", 0.3869, 0.4421, 0.1725], ["C", "2i", 0.4448, 0.7972, 0.292], ["H", "2i", 0.0604, 0.8352, 0.7448], ["H", "2i", 0.092, 0.7557, 0.153], ["H", "2i", 0.1113, 0.115, 0.9604], ["H", "2i", 0.2618, 0.4688, 0.2481], ["H", "2i", 0.2896, -0.0098, 0.5731], ["H", "2i", 0.2799, 0.8181, 0.0242], ["H", "2i", 0.3143, 0.1507, 0.1161], ["H", "2i", 0.3508, 0.2611, 0.7468], ["H", "2i", 0.4246, 0.5857, 0.4259], ["H", "2i", 0.5036, 0.313, 0.1929], ["H", "2i", 0.4515, 0.4791, 0.8507], ["O", "2i", 0.0763, 0.5703, 0.5893], ["O", "2i", 0.3283, 0.2389, 0.4307], ["O", "2i", 0.4355, 0.0365, 0.1479], ["N", "2i", 0.0733, 0.2981, 0.4626], ["N", "2i", 0.1445, 0.3436, 0.0499]], "relaxed_in": "r²SCAN+rVV10", "starting_structure": "a measured one from the Crystallography Open Database"}, "values": {"band_gap_eV": 3.29, "gap_type": "indirect", "valence_top_at": "zone-boundary point k = (0.5, 0.5, 0.5)", "conduction_bottom_at": "near k = (0.25, 0.4, −0.12)", "least_direct_gap_eV": 3.36, "least_direct_gap_at": "near k = (0.44, 0.6, 0.44)", "band_gap_with_spin_orbit_eV": 3.29}, "ground_state": {"method": "r²SCAN+rVV10", "program": "dft", "energy_above_hull_meV_per_atom": 300, "band_gap_eV": 2.52, "magnetic_order": "none"}, "notes_on_the_results": {"notes": ["Spin–orbit coupling doesn't change the gap in r²SCAN on this structure, and so is taken not to change HSE06's.", "The remaining notes are on the crystal's structure and ground state.", "Its volume ends 9% smaller than in the measured structure from which it began. The calculation leaves out thermal and zero-point expansion."]}, "run_times": {"this_property": ["HSE06 single point with band energies (52 atoms, 30 k-points, bands at 8 k-points): 56 s on 32 vCPUs (Intel Xeon).", "r²SCAN single point, 2 runs (52 atoms): 5 s (24 k-points) and 15 s (112 k-points) on 16 vCPUs (AMD EPYC).", "r²SCAN single point with band energies, 2 runs (52 atoms, 24 k-points): 11 s (bands at 38 k-points) and 13 s (bands at 126 k-points) on 16 vCPUs (AMD EPYC).", "r²SCAN+SOC single point with band energies (52 atoms, 24 k-points, with a search for the band edges over many further k-points): 19 s on 16 vCPUs (AMD EPYC).", "Together these used 47 vCPU-minutes.", "Of these, the runs added for a study of the band edges with spin–orbit coupling (methods run: r²SCAN, r²SCAN+SOC) used 17 vCPU-minutes.", "A calculation may also rest on runs that weren't added for it."]}}